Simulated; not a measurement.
{"formula": "CaYRh2", "space_group": "Fm-3m", "property": "plasma frequency and Fermi velocity", "method": {"name": "r²SCAN", "program": "The DFT code and BoltzTraP2 26.3.1", "known_error": "In our tests on 28 metals, its plasma frequencies missed the measured ones by 13% in the median and were mostly too high, most of all in the magnets Fe and FeSn, at 1.7 and 2.6 times the measured."}, "notes": ["BoltzTraP2 interpolated the bands from 220 irreducible k-points. The sums over the Fermi surface are at 300 K, without spin–orbit coupling. The plasma frequency is Drude's, unscreened. All electrons are taken to have one mean free path λ, which isn't calculated. Correlations that make electrons heavier are left out."], "caution": "The crystal's structure or ground state is in some doubt; see the notes after the results.", "values": {"plasma_frequency_eV": 5.84, "rms_fermi_velocity_1e5_m_per_s": 8.73, "resistivity_times_mean_free_path_1e-16_ohm_m2": 12.8}, "structure": {"cell": {"a": 6.794}, "sites": [["Ca", "4a", 0, 0, 0], ["Y", "4b", 0.5, 0.5, 0.5], ["Rh", "8c", 0.25, 0.25, 0.25]], "relaxed_in": "r²SCAN", "starting_structure": "a calculated one from the Alexandria database"}, "ground_state": {"method": "r²SCAN", "program": "dft", "energy_above_hull_meV_per_atom": 33, "magnetic_order": "none"}, "notes_on_the_results": {"notes": ["On their own k-mesh, these sums have 0.34 states per eV and atom at the Fermi level.", "The remaining notes are on the crystal's structure and ground state.", "Another structure of this formula, one from Alexandria in space group P4/mmm, lies 15 meV per atom below the crystal."]}, "run_times": {"this_property": ["r²SCAN single point with band energies, 5 runs (4 atoms, 8×8×8 k-mesh): from 8 s (bands at 45 k-points) to 16 s (bands at 320 k-points) on 4 vCPUs (Intel Xeon), summing to 58 s.", "BoltzTraP2, band interpolation and Boltzmann transport, 3 runs (4 atoms, 5 bands): from 8 s (45 irreducible k-points) to 26 s (220 irreducible k-points) on 4 vCPUs (AMD EPYC), summing to 42 s.", "Together these used 6.7 vCPU-minutes."]}}